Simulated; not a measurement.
{"formula": "Fe2CoSn3", "space_group": "Cmmm", "property": "magnetocrystalline anisotropy and orbital moments", "method": {"name": "r²SCAN with spin–orbit coupling, in the projected form, by second variation, summed by tetrahedra, without the spins' canting", "program": "dft", "known_error": "On 20 ferromagnetic metals in our tests, given their measured structures and orders, it had the measured easy direction for 16 and the anisotropy constant within a factor of two for 10, but another order can reverse its sign. r²SCAN has no unique form for spins that can tilt. On 60 random magnets with small cells, in the DFT code but with smearing, older PAW data and coarser k-meshes, the spin–orbit part in its multicollinear form, which we trust less, differed from the projected form's by a median of 21%, and had the other sign for 6."}, "notes": ["The anisotropy field is 2K/M, the magnetic hardness is √(K/μ₀M²), and the bound on the energy product is for a coercivity as large as that field.", "The anisotropy is for 0 K, and includes the dipolar energy. We haven't tested the orbital moments against measurements.", "An element's sites are numbered as they come in the structure.", "The remaining notes are on the crystal's structure and ground state.", "r²SCAN puts the magnetic metals Cr, Fe and Co too low in energy beside many of their compounds, so one that has been made can seem unstable, most of all where that element is among its competing phases. r²SCAN puts grey tin, the reference for Sn, about 0.1 eV per atom too far below white tin, the metal (against the real difference in Mehl et al., arXiv:2010.07168). So a metal's formation energy can be about 0.1 eV too high for each Sn atom, as our fit to measured intermetallics also finds, with a wide scatter. That changes its energy above the hull only where elemental Sn is a competing phase.", "r²SCAN can give a metal moments that are too large, or that the real one lacks, and can choose the wrong order."], "values": {"anisotropy_constant_MJ_per_m3": 0.67, "anisotropy_energy_meV_per_magnetic_atom": 0.15, "easy_axis": "b", "hard_axis": "c", "direction_is_clear_of_the_k_point_error": true, "anisotropy_field_T": 2.3, "magnetic_hardness_parameter": 1.28, "bound_on_the_energy_product_kJ_per_m3": 101, "spin_magnetisation_T": 0.71, "orbital_moments_μB": {"spins along b": {"Fe": 0.07, "Co": 0.075, "Sn1": 0.007}, "spins along a": {"Fe": 0.071, "Co": 0.08, "Sn1": 0.003}}}, "structure": {"cell": {"a": 5.29, "b": 9.184, "c": 4.507}, "sites": [["Fe", "4e", 0.25, 0.25, 0], ["Co", "2a", 0, 0, 0], ["Sn", "2b", 0.5, 0, 0], ["Sn", "4j", 0, 0.1674, 0.5]], "relaxed_in": "r²SCAN", "starting_structure": "a calculated one from the Open Quantum Materials Database"}, "ground_state": {"method": "r²SCAN", "program": "dft", "energy_above_hull_meV_per_atom": 167, "magnetic_order": "ferromagnetic"}, "notes_on_the_results": {"notes": ["Spin–orbit coupling is added to the collinear state by second variation. In r²SCAN the spin moments within atomic spheres are Fe 2.69, Co 1.68, Sn1 −0.04 μB. The magnetic atoms are taken to be those of Fe and Co.", "The easiest direction is b. Spins along a cost 0.152 meV per magnetic atom more, and along c, the hardest, 0.278. The barrier between the first two is K = 0.67 MJ/m³, to within about 0.04 from the k-points and how they are summed.", "In meV per magnetic atom, the energy along a less that along b is made of +0.163 from spin–orbit coupling in second variation with smearing, +0.001 from removing the smearing and −0.013 from the dipolar fields between the atoms (without a sample's shape). Half the change in each element's spin–orbit energy is Fe +0.121, Co −0.043, Sn +0.077. That splits what two elements cause together equally between them, and would add up to the first part if second order were exact.", "Orbital moments are means over a site's atoms, projected on orthogonalised (Löwdin) atomic orbitals, in second variation, and positive where parallel to the atom's spin.", "The dipolar part is summed over the spin density of the run without spin–orbit coupling. It leaves out each atom's field on itself, taking an atom to be all the points that lie nearest to it. With touching spheres as the atoms, it would be −0.012 meV per magnetic atom, in place of −0.013.", "In its projected form, r²SCAN sees the spin density only along the direction that is being tested, so a tilt of the spins away from that direction has no exchange field. Symmetry lets the spins cant when they lie along some of these directions. The projected form leaves out the energy of that canting, which can exceed the whole anisotropy, and reverse its sign.", "The finest k-mesh has 10,584 points. The directions' energies are summed on it by tetrahedra, which have no smearing but converge more slowly with the k-mesh. The density, the spin and orbital moments and the elements' shares have a Gaussian smearing of 0.1 eV. The PAW data and the cutoff, of 561 eV, are the defaults of the DFT code."]}, "run_times": {"this_property": ["r²SCAN single point (6 atoms, 392 k-points, spin-polarised): 22 s on 4 vCPUs (Intel Xeon).", "NumPy and SciPy, dipolar sum over the spin density: 2 s on 4 vCPUs (Intel Xeon).", "r²SCAN single point with force-theorem magnetic anisotropy, continued from the converged state, 2 runs (6 atoms, 392 k-points, spin-polarised): 2.8 min (3,136-point k-mesh for the non-self-consistent bands) and 6.1 min (10,584-point k-mesh for the non-self-consistent bands) on 4 vCPUs (Intel Xeon).", "Together these used 37 vCPU-minutes."]}}